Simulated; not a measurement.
{"formula": "Tl2CdNp3O12", "space_group": "C2/m", "property": "refractive index and optical absorption", "method": {"name": "r²SCAN by independent particles, moved to HSE06's gap, without excitons, local fields, phonons or spin–orbit coupling", "program": "dft", "known_error": "We have no test on magnets, and in our tests on 54 other crystals with direct gaps over 1.2 eV, it missed the refractive index measured below the gap by 3% on average."}, "notes": ["Spin–orbit coupling, which is left out, splits a partly filled f shell, and may change the gap and this spectrum markedly.", "The onsets share the error of HSE06's gap. We have no test on such magnets, and in our tests on four magnetic dioxides of actinides HSE06 missed the measured gap by 0.3 eV on average.", "The remaining notes are on the crystal's structure and ground state.", "A partly filled 5f shell has several states in r²SCAN, and a calculation can end in one that is up to 0.1 eV per atom above the lowest, with another gap and another ranking of the magnetic orders. An order of the 5f electrons can distort a crystal far more here than it really does: in our tests it strained a cubic one by 3.5%.", "The ground state's moments on neptunium are the spins alone, without the orbital moments that spin–orbit coupling brings. The real moments on neptunium, and their order, may be quite different, or they may vanish.", "r²SCAN puts the filled 5f levels of neptunium too high and the empty ones too low, so the real gap may be much wider than r²SCAN's, as it was by 1.5 to 2 eV in our tests of three dioxides.", "With spin–orbit coupling a gap in r²SCAN is usually too narrow, so it needn't be nearer the real one than the gap without.", "r²SCAN can choose the wrong magnetic order, or give one to a crystal that really has none."], "caution": "Some of these results are doubtful; see the notes after them.", "values": {"refractive_index_at_long_wavelengths": 2.05, "electronic_permittivity": 4.21, "refractive_index_at_589_nm": 2.12, "refractive_index_at_589_nm_by_polarisation": {"at 14° from a": 2.08, "along b": 2.14, "at 46° from c": 2.15}, "birefringence_at_long_wavelengths": 0.029, "birefringence_at_589_nm": 0.062, "abbe_number": 19, "onset_of_direct_absorption_at_1_per_μm_eV": 2.91, "onset_above_band_gap_eV": 0.06, "onset_of_direct_absorption_at_10_per_μm_eV": 4.23, "direct_absorption_at_589_nm_per_μm": 0, "efficiency_of_an_ideal_solar_cell_0.5_μm_thick_by_direct_absorption_percent": 1.4}, "structure": {"cell": {"a": 13.005, "b": 8.031, "c": 7.562, "beta": 121.7}, "sites": [["Tl", "4i", 0.325, 0, 0.6443], ["Cd", "2a", 0, 0, 0], ["Np", "2c", 0, 0, 0.5], ["Np", "4e", 0.25, 0.25, 0], ["O", "4i", 0.0742, 0, 0.3426], ["O", "4i", 0.306, 0, 0.0604], ["O", "8j", 0.1281, 0.1876, 0.6957], ["O", "8j", 0.1351, 0.2096, 0.0725]], "relaxed_in": "r²SCAN", "starting_structure": "a calculated one from the Alexandria database"}, "ground_state": {"method": "r²SCAN", "program": "dft", "energy_above_hull_meV_per_atom": 88, "magnetic_order": "antiferromagnetic"}, "notes_on_the_results": {"notes": ["Every transition is moved up by 2.25 eV, which makes the least direct gap 2.91 eV, as in HSE06. The band gap in HSE06 is 2.85 eV, and without phonons nothing is absorbed between the two.", "The transition across r²SCAN's least direct gap is forbidden or nearly so: its Kane energy 2|p|²/m is under 0.01 eV. No transition at that point up to 3.0 eV higher has a mean Kane energy of 1 eV.", "Some polarisation reaches 1 per μm at 2.91 eV, but from 3.02 to 3.68 eV none does, and only at 4.26 eV do they all. The first polarisation lies at 54° from c and the last at 16° from a, 84° apart. In between, the strongest absorption falls back to 0.00 per μm, at 3.13 eV.", "Up to 10 eV, the mean ε₂, smoothed by 0.1 eV, has peaks of 4.6 at 4.5 eV and 5.4 at 9.2 eV.", "Sunlight (AM1.5G) offers 2.7 mA/cm² above the band gap of 2.85 eV, of which a film 500 nm thick on a mirror, with no reflection at its front, absorbs 0.6 by direct transitions. With only the radiative loss of a perfect absorber with that gap, a film's efficiency would be 1.4%. That is as uncertain as the absorption near the edge.", "The shift exceeds the gap that it corrects, so the strength of the absorption near the edge is uncertain. Where that absorption is strong, the index is uncertain too, even at long wavelengths. In a magnet one shift for all transitions is crude, and those within an ion's own shell, which colour many such crystals, are missing. With Tl and Np, spin–orbit coupling could lower the edge by anything from almost nothing to about 1.2 eV, and no value from this spectrum is corrected for that. If p, d or f levels of Tl and Np form a band edge, spin–orbit coupling mixes them, which can brighten a weak or forbidden transition, though not one that parity forbids, and can shrink the spread between polarisations. r²SCAN misplaces the f levels of Np, so the transitions from or to them are unreliable.", "A weaker band lies below the main absorption, and the onset at 1 per μm may be either's.", "The remaining notes are on the crystal's structure and ground state.", "The crystal's relaxation began in space group R-3m with 18 atoms in the primitive cell, and didn't keep that symmetry.", "Against the structure on which the magnetic orders were first compared, the lowest one's relaxation shifts atoms by up to 0.14 Å.", "The ground state's band edges weren't searched for again with spin–orbit coupling, so its gap with that may be too wide."]}, "run_times": {"this_property": ["HSE06 single point with band energies, 2 runs (36 atoms, 15 k-points, bands at 5 k-points, spin-polarised): 11 to 16 min each on 32 vCPUs (Intel Xeon).", "PBEsol+U single point, 2 runs (36 atoms, 4 k-points, spin-polarised): 41 to 66 s each on 4 vCPUs (Intel Xeon).", "PBEsol+U search for the lowest filling of the orbitals (36 atoms, 4 k-points, spin-polarised, light settings): 2.9 min on 4 vCPUs (Intel Xeon).", "r²SCAN single point with independent-particle optics, 2 runs (36 atoms, 64 k-points, spin-polarised): 60 s (1 k-point for the optics, 121 empty bands) and 2.2 h (203 empty bands, k·p interpolation between the k-points) on 16 vCPUs (Intel Xeon).", "Together these used 51 vCPU-hours."]}}